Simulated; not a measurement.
{"formula": "In(IO3)2(OH)·H2O", "space_group": "P-1", "property": "band gap under pressure", "method": {"name": "r²SCAN+rVV10, from cells of slightly less and more volume with the shape and atoms relaxed, at 0 K", "program": "dft", "known_error": "In our tests of r²SCAN on nine mostly stiff crystals without moments, the gap's dE/d ln V was on average 1.0 eV from the measured one and its dE/dP 7 meV per GPa, though a soft crystal's error per GPa can be many times that."}, "notes": ["The slopes leave out spin–orbit coupling, which can change them.", "The remaining notes are on the crystal's structure and ground state.", "The gap in r²SCAN+rVV10 is typically 20 to 30% too narrow, by our tests."], "caution": "Some of these results are doubtful; see the notes after them.", "structure": {"cell": {"a": 6.632, "b": 7.277, "c": 7.666, "alpha": 101.12, "beta": 92.41, "gamma": 105.11}, "sites": [["In", "1a", 0, 0, 0], ["In", "1b", 0, 0, 0.5], ["H", "2i", 0.0243, 0.2523, 0.2977], ["H", "2i", 0.1867, 0.5438, 0.4493], ["H", "2i", 0.2384, 0.517, 0.2555], ["I", "2i", 0.2812, 0.4415, 0.8358], ["I", "2i", 0.4831, 0.0229, 0.2629], ["O", "2i", 0.0431, 0.8911, 0.7302], ["O", "2i", 0.1215, 0.4906, 0.3284], ["O", "2i", 0.1207, 0.2952, 0.9725], ["O", "2i", 0.1949, 0.2877, 0.6155], ["O", "2i", 0.2917, 0.9362, 0.4164], ["O", "2i", 0.3028, 0.9594, 0.059], ["O", "2i", 0.4751, 0.6293, 0.1431], ["O", "2i", 0.4805, 0.7188, 0.6771]], "relaxed_in": "r²SCAN+rVV10", "starting_structure": "a measured one from the Crystallography Open Database"}, "values": {"gap_slope_with_pressure_meV_per_GPa": null, "gap_slope_with_log_volume_eV": null, "least_direct_gap_slope_with_log_volume_eV": null, "hydrostatic_bulk_modulus_GPa": null}, "ground_state": {"method": "r²SCAN+rVV10", "program": "dft", "energy_above_hull_meV_per_atom": 6, "band_gap_eV": 4.04, "band_gap_with_spin_orbit_eV": 3.99, "magnetic_order": "none"}, "notes_on_the_results": {"notes": ["Under pressure the structure rearranges, with atoms moving by up to 0.13 Å, so the numbers that follow may be far off, and don't count as results. With 2% less and more volume (steps of 0.02 in ln V), and the shape and atoms relaxed, the pressure changes by +0.53 and −0.49 GPa, which is a bulk modulus of 25.6 GPa. Each 1% of volume changes a by 0.28%, b by 0.74% and c by 0.12%, and the angles too. The r²SCAN+rVV10 gap changes by −23 meV when squeezed and by +21 meV when stretched, so dE/d ln V is 1.10 eV and dE/dP is −42.8 meV per GPa. The least direct gap changes by −14 meV when squeezed and by +16 meV when stretched, so its dE/d ln V is 0.75 eV and its dE/dP is −29.4 meV per GPa."]}, "run_times": {"this_property": ["r²SCAN+rVV10 relaxation in a fixed cell, 11 runs (28 atoms, 120 k-points): from 19 s (1 step) to 1.8 min (9 steps) on 16 vCPUs, summing to 11 min.", "r²SCAN+rVV10 single point with band energies, 3 runs (28 atoms, 36 k-points, bands at 79 k-points): 13 to 21 s each on 16 vCPUs (AMD EPYC), summing to 49 s.", "Together these used 3.3 vCPU-hours."]}}